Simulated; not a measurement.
{"formula": "SrNiZn", "space_group": "C2/m", "property": "Bader charges", "method": {"name": "r²SCAN, with Bader's analysis of the density", "program": "our DFT code", "known_error": "In our tests on over 100 crystals, our DFT code's and VASP's mean charges of an element differed by 0.01 e in the median, and by about 0.3 e at most, in perchlorates, where our DFT code's match a calculation with all the electrons."}, "notes": ["A Bader charge is not an oxidation state: in a salt it's usually smaller, and in an alloy it also counts how the atoms share the space.", "Our own script averages the atoms' charges, and gives any maximum of the density on a bond between two like atoms of a non-metal or metalloid to those atoms.", "Electrons between the atoms, as in an electride, count as an atom's unless the density has a maximum there."], "structure": {"cell": {"a": 11.263, "b": 4.078, "c": 7.168, "beta": 128.41}, "sites": [["Sr", "4i", 0.0701, 0, 0.3059], ["Ni", "4i", 0.3716, 0, 0.3198], ["Zn", "4i", 0.274, 0, 0.9006]], "relaxed_in": "r²SCAN", "starting_structure": "a calculated one, made by putting other elements into a structure from the Materials Project or the Crystallography Open Database and relaxing it with the learned potential PET-OMat"}, "values": {"mean_charges_e": {"Sr": 1.27, "Ni": -0.85, "Zn": -0.42}, "mean_basin_volumes_Å3": {"Sr": 20.5, "Ni": 21.1, "Zn": 22.9}}, "ground_state": {"method": "r²SCAN", "program": "our DFT code", "energy_above_hull_meV_per_atom": 51, "magnetic_order": "none"}, "run_times": {"this_property": ["Our DFT code, r²SCAN single point with Bader charges (6 atoms, 672 k-points): 37 s on 4 vCPUs (AMD EPYC)."]}}